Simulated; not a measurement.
{"series": "On the (110) face of a copper(I) halide, a metal atom takes 1 CH₃ in exchange for the surface's halide", "what_changes": "the compound", "about": "These values are gathered from the members' own records, and the series may have further members that aren't given here. A pair of members is compared in the methods that have both. The methods disagree on it if two put it in opposite orders, each by more than any stated margin, and it's otherwise too close to tell if one is within that margin. Signs are counted likewise. A percentage is null where the mean size is within the margin. Agreement between methods doesn't show that they're right.", "quantities": [{"quantity": "the energy to take up the last ligand from its acid, in eV"}, {"quantity": "the energy for the atom to leave with its ligands, in eV"}, {"quantity": "the energy of the whole removal from this site, in eV"}, {"quantity": "the energy of the whole removal from the bulk crystal, in eV", "methods_and_checks": ["A model of a step in thermal atomic layer etching. Materials and reagents are varied systematically, so this pair needn't be a known or workable etch. Each value is the energy of its equation's right side less the left, so a large positive one is a very unfavourable step. What isn't in square brackets is a gas. Each gas is the one written molecule, though some would condense or form dimers, as those of Al and Ga do strongly. Plane-wave PAW DFT, with no zero-point terms. Learned potentials proposed the structures, r²SCAN+rVV10 converged them, and any other method is a single point on those. RPBE has no dispersion term, so can put a state that dispersion binds, as it does a large adsorbed molecule, far too high. This sort missed our check against the temperatures at which chlorosilanes and TiCl₄ begin to etch fluoride powders, which tests only an order. Over 17 cases, the energy of an atom's whole removal from one flat face in r²SCAN+rVV10 put 28 of 38 like pairs (74%) in the measured order, where the mark was 75% and chance gives 50%. Those cases rest on seven slabs, and no other ligand or sort of surface was tested. With two or more ligands on the atom, one search alone can miss a far lower form. "], "members": [{"member": "CuCl", "note": "[Cu's share of the crystal] + CH₄ → Cu(CH₃) + HCl. Its own record lists a doubt.", "r²SCAN+rVV10": 4.05, "HSE06-D3(BJ)": 4.07, "rev-vdW-DF2": 3.44, "RPBE": 2.62, "ωB97M-V": 3.9}, {"member": "CuI", "note": "[Cu's share of the crystal] + CH₄ → Cu(CH₃) + HI. Its own record lists a doubt.", "r²SCAN+rVV10": 4.54, "HSE06-D3(BJ)": 4.8, "rev-vdW-DF2": 3.94, "RPBE": 3.12, "ωB97M-V": 4.46}], "agreement": {"margin": 0.03, "all methods but RPBE": {"on_each_member's_sign": {"agree": 2, "disagree": 0}, "on_each_pair's_order": {"agree": 1, "disagree": 0}}, "all methods": {"on_each_member's_sign": {"agree": 2, "disagree": 0}, "on_each_pair's_order": {"agree": 1, "disagree": 0}}, "HSE06-D3(BJ) against r²SCAN+rVV10": {"on_each_member's_sign": {"agree": 2, "disagree": 0}, "on_each_pair's_order": {"agree": 1, "disagree": 0}, "mean_difference": 0.14, "mean_absolute_difference_as_percent_of_the_mean_size": 3.3, "mean_absolute_difference_in_changes_between_members_as_percent_of_their_mean_size": 49.0}, "rev-vdW-DF2 against r²SCAN+rVV10": {"on_each_member's_sign": {"agree": 2, "disagree": 0}, "on_each_pair's_order": {"agree": 1, "disagree": 0}, "mean_difference": -0.605, "mean_absolute_difference_as_percent_of_the_mean_size": 14.1, "mean_absolute_difference_in_changes_between_members_as_percent_of_their_mean_size": 2.0}, "ωB97M-V against r²SCAN+rVV10": {"on_each_member's_sign": {"agree": 2, "disagree": 0}, "on_each_pair's_order": {"agree": 1, "disagree": 0}, "mean_difference": -0.115, "mean_absolute_difference_as_percent_of_the_mean_size": 2.7, "mean_absolute_difference_in_changes_between_members_as_percent_of_their_mean_size": 14.3}, "RPBE against r²SCAN+rVV10": {"on_each_member's_sign": {"agree": 2, "disagree": 0}, "on_each_pair's_order": {"agree": 1, "disagree": 0}, "mean_difference": -1.42, "mean_absolute_difference_as_percent_of_the_mean_size": 33.2, "mean_absolute_difference_in_changes_between_members_as_percent_of_their_mean_size": 2.0}}}]}